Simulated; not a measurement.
{"formula": "Cs2Pb3F8", "space_group": "C2/m", "property": "spin–orbit splittings at the band edges", "method": {"name": "r²SCAN with spin–orbit coupling", "program": "dft", "known_error": "In our tests on 11 semiconductors with no atom heavier than tellurium, r²SCAN's split-off energies were typically 5% under the measured ones (in Carrier and Wei, arXiv:cond-mat/0403409), while its gaps are usually too narrow, and its spin splittings have had only one test against measurement (Sakano et al., arXiv:1205.3005)."}, "notes": ["The bands, and so the gap, were made self-consistent with spin–orbit coupling, with no atom moved.", "The crystal has an inversion, which with time reversal keeps every level twofold, so no band's spins are split.", "Coordinates of k are in the reciprocal axes of the conventional cell.", "The remaining notes are on the crystal's structure and ground state.", "Without spin–orbit coupling, the gap in r²SCAN of a halide of Tl or Pb is typically about 10% too narrow.", "With spin–orbit coupling a gap in r²SCAN is usually too narrow, so it needn't be nearer the real one than the gap without."], "structure": {"cell": {"a": 13.886, "b": 7.781, "c": 6.537, "beta": 111.18}, "sites": [["Cs", "4i", 0.2817, 0, 0.8393], ["Pb", "2a", 0, 0, 0], ["Pb", "4h", 0, 0.2589, 0.5], ["F", "4i", 0.0932, 0, 0.4055], ["F", "4i", 0.4008, 0, 0.5409], ["F", "8j", 0.1017, 0.2129, 0.8878]], "relaxed_in": "r²SCAN", "starting_structure": "a calculated one from the Alexandria database"}, "values": {"r²SCAN_gap_without_the_coupling_eV": 3.66, "r²SCAN_gap_with_the_coupling_eV": 3.4, "valence_top_at": "zone-boundary point k = (0.5, 0.5, 0)", "conduction_bottom_at": "zone-boundary point k = (1, 0, 0)", "valence_spin_splitting_meV": 0, "valence_spin_splitting_coefficient_α_eV_Å": 0, "conduction_spin_splitting_meV": 0, "conduction_spin_splitting_coefficient_α_eV_Å": 0}, "ground_state": {"method": "r²SCAN", "program": "dft", "energy_above_hull_meV_per_atom": 76, "magnetic_order": "none"}, "notes_on_the_results": {"notes": ["Without the coupling, neither edge is a threefold level that lies clear of the other bands, so no split-off energy is given."]}, "run_times": {"this_property": ["r²SCAN+SOC single point with band energies (13 atoms, 30 k-points, with a search for the band edges over many further k-points): 24 s on 16 vCPUs (Intel Xeon)."]}}